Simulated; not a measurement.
{"formula": "Hf5CuSb3", "space_group": "P6_3/mcm", "property": "phonon spectrum", "method": {"name": "harmonic phonons by finite displacements in r²SCAN", "program": "The DFT code for the forces and phonopy 4.13 for the interpolation, with our own scripts for the force constants and sums", "known_error": "In our tests on crystals that r²SCAN makes metals without moments, the entropy at 298 K was typically 2% from the measured one and at worst 13% too low (13 crystals), the highest optical frequency at Γ, without any longitudinal shift, typically 4% and at worst 14% (14), and the zone's boundary wasn't tested."}, "notes": ["The force constants are from frozen waves at 4 distinct wavevectors, on a superlattice that is at least 11 Å across.", "The electrons are smeared by 0.15 eV, which weakens any anomaly that comes from the Fermi surface.", "The sums over the modes are given whether or not the crystal survives to each temperature, and leave out anharmonicity, thermal expansion and the electrons' part.", "The k-points can move a metal's low modes far: in our tests a denser mesh raised one by half in one metal, and made a large imaginary one real in another.", "An instability that the Fermi surface causes between the calculated wavevectors could be missed, as could a weak one to a uniform strain.", "The Debye temperature is that of a Debye spectrum with the same mean frequency, and can lie far from the usual one, which rests on the sound waves.", "The dispersion's lines are in the reciprocal axes of the conventional cell, and run from Γ up to the wave that doubles the primitive cell. A point with * is interpolated, which is least sure for the lowest branches, and can make a real mode imaginary.", "The values leave out spin–orbit coupling."], "structure": {"cell": {"a": 8.529, "c": 5.729}, "sites": [["Hf", "4d", "1/3", "2/3", 0], ["Hf", "6g", 0.2627, 0, 0.25], ["Cu", "2b", 0, 0, 0], ["Sb", "6g", 0.6136, 0, 0.25]], "relaxed_in": "r²SCAN", "starting_structure": "a calculated one from the Materials Project"}, "values": {"has_imaginary_modes": false, "highest_frequency_cm-1": 214, "optical_frequencies_at_gamma_cm-1": [50, 61, 61, 76, 78, 78, 86, 86, 87, 87, 91, 92, 96, 96, 104, 104, 109, 111, 111, 117, 117, 119, 119, 129, 129, 129, 142, 142, 145, 160, 165, 165, 167, 167, 168, 168, 169, 169, 172, 172, 178, 180, 183, 183, 184, 184, 189, 191, 191, 206, 214], "frequencies_at_zone_boundary_cm-1": {"M": [44, 45, 46, 50, 61, 67, 69, 72, 76, 77, 77, 80, 84, 86, 94, 95, 96, 100, 101, 113, 114, 117, 118, 118, 121, 123, 124, 125, 136, 138, 142, 151, 160, 160, 161, 162, 163, 167, 169, 170, 170, 171, 172, 172, 175, 177, 186, 187, 188, 189, 192, 198, 210, 212], "L": [58, 58, 62, 62, 75, 75, 78, 78, 88, 88, 90, 90, 101, 101, 103, 103, 104, 104, 111, 111, 114, 114, 117, 117, 117, 117, 130, 130, 132, 132, 138, 138, 144, 144, 154, 154, 158, 158, 167, 167, 168, 168, 175, 175, 182, 182, 186, 186, 186, 186, 188, 188, 191, 191], "A": [59, 59, 59, 59, 74, 74, 85, 85, 87, 87, 90, 90, 90, 90, 97, 97, 97, 97, 116, 116, 116, 116, 118, 118, 118, 118, 126, 126, 136, 136, 136, 136, 143, 143, 150, 150, 160, 160, 173, 173, 173, 173, 181, 181, 182, 182, 182, 182, 185, 185, 185, 185, 189, 189]}, "dispersion_cm-1": {"(ζ, 0, 0)": {"ζ = 0": [0, 0, 0, 50, 61, 61, 76, 78, 78, 86, 86, 87, 87, 91, 92, 96, 96, 104, 104, 109, 111, 111, 117, 117, 119, 119, 129, 129, 129, 142, 142, 145, 159, 165, 165, 167, 167, 168, 168, 169, 169, 172, 172, 178, 180, 183, 183, 184, 184, 189, 191, 191, 206, 214], "ζ = 1/4*": [24, 26, 49, 50, 56, 61, 71, 72, 78, 81, 82, 85, 86, 87, 93, 95, 98, 99, 104, 115, 116, 116, 117, 118, 119, 121, 122, 125, 132, 141, 142, 153, 159, 162, 162, 163, 164, 167, 169, 169, 171, 172, 173, 175, 176, 179, 186, 186, 187, 188, 191, 195, 208, 213], "ζ = 1/2": [44, 45, 46, 50, 61, 67, 69, 72, 76, 77, 77, 80, 84, 86, 94, 95, 96, 100, 101, 113, 114, 117, 118, 118, 121, 123, 124, 125, 136, 138, 142, 151, 160, 160, 161, 162, 163, 167, 169, 170, 170, 171, 172, 172, 175, 177, 186, 187, 188, 189, 192, 198, 210, 212]}, "(ζ, ζ, 0)": {"ζ = 0": [0, 0, 0, 50, 61, 61, 76, 78, 78, 86, 86, 87, 87, 91, 92, 96, 96, 104, 104, 109, 111, 111, 117, 117, 119, 119, 129, 129, 129, 142, 142, 145, 159, 165, 165, 167, 167, 168, 168, 169, 169, 172, 172, 178, 180, 183, 183, 184, 184, 189, 191, 191, 206, 214], "ζ = 1/3*": [47, 47, 48, 57, 63, 63, 68, 68, 68, 68, 79, 79, 91, 91, 94, 99, 99, 100, 100, 111, 116, 117, 117, 118, 119, 120, 123, 123, 139, 139, 139, 154, 158, 158, 160, 161, 161, 168, 168, 169, 170, 171, 171, 179, 179, 179, 183, 183, 183, 191, 196, 196, 211, 211], "ζ = 1/2": [44, 45, 46, 50, 61, 67, 69, 72, 76, 77, 77, 80, 84, 86, 94, 95, 96, 100, 101, 113, 114, 117, 118, 118, 121, 123, 124, 125, 136, 138, 142, 151, 160, 160, 161, 162, 163, 167, 169, 170, 170, 171, 172, 172, 175, 177, 186, 187, 188, 189, 192, 198, 210, 212]}, "(0, 0, ζ)": {"ζ = 0": [0, 0, 0, 50, 61, 61, 76, 78, 78, 86, 86, 87, 87, 91, 92, 96, 96, 104, 104, 109, 111, 111, 117, 117, 119, 119, 129, 129, 129, 142, 142, 145, 159, 165, 165, 167, 167, 168, 168, 169, 169, 172, 172, 178, 180, 183, 183, 184, 184, 189, 191, 191, 206, 214], "ζ = 1/4*": [32, 32, 55, 66, 72, 72, 78, 78, 80, 84, 84, 86, 91, 98, 98, 99, 101, 104, 104, 106, 106, 111, 118, 118, 120, 120, 123, 123, 133, 137, 137, 146, 153, 154, 154, 160, 164, 169, 169, 173, 173, 176, 176, 179, 183, 183, 183, 184, 184, 184, 189, 189, 193, 204], "ζ = 1/2": [59, 59, 59, 59, 74, 74, 85, 85, 87, 87, 90, 90, 90, 90, 97, 97, 97, 97, 116, 116, 116, 116, 118, 118, 118, 118, 126, 126, 136, 136, 136, 136, 143, 143, 150, 150, 160, 160, 173, 173, 173, 173, 181, 181, 182, 182, 182, 182, 185, 185, 185, 185, 189, 189]}}, "density_of_states": {"bin_width_cm-1": 20, "percent_of_modes": [0, 1, 5, 10, 12, 18, 10, 9, 17, 15, 2]}, "mean_frequency_cm-1": 130, "mean_frequency_by_element_cm-1": {"Hf": 115, "Cu": 157, "Sb": 145}, "debye_temperature_of_the_mean_frequency_K": 249, "widest_gap_cm-1": 0, "zero_point_energy_meV_per_atom": 24.1, "vibrational_free_energy_meV_per_atom": {"50 K": 23, "100 K": 18, "200 K": -5, "298 K": -40, "600 K": -191, "1000 K": -452}, "vibrational_entropy_J_per_K_mol_atoms": {"50 K": 4.7, "100 K": 14.7, "200 K": 29.4, "298 K": 38.8, "600 K": 56.0, "1000 K": 68.6}, "isochoric_heat_capacity_J_per_K_mol_atoms": {"50 K": 9.7, "100 K": 18.6, "200 K": 23.1, "298 K": 24.1, "600 K": 24.7, "1000 K": 24.9}, "isochoric_specific_heat_at_298_K_J_per_g_K": 0.164, "mean_on_site_force_constant_N_per_m": {"Hf": 157, "Cu": 98, "Sb": 163}, "rms_displacement_along_one_axis_at_298_K_Å": {"Hf": 0.07, "Cu": 0.085, "Sb": 0.07}, "rms_displacement_along_one_axis_at_0_K_Å": {"Hf": 0.031, "Cu": 0.044, "Sb": 0.033}, "rms_displacement_by_axis_at_298_K_Å": {"Hf": {"c": 0.069, "perpendicular to c": 0.071}, "Cu": {"c": 0.098, "perpendicular to c": 0.078}, "Sb": {"c": 0.074, "perpendicular to c": 0.069}}}, "ground_state": {"method": "r²SCAN", "program": "dft", "energy_above_hull_meV_per_atom": 0, "magnetic_order": "none"}, "notes_on_the_results": {"notes": ["The zone's boundary is listed only where a wave doubles the cell. The softest mode there has 65% of its kinetic energy on Hf and 31% on Sb, and moves the atoms mostly along c.", "The spectrum has no gap wider than 6 cm⁻¹."]}, "run_times": {"this_property": ["r²SCAN single point, 30 runs: from 21 s (18 atoms, 360 k-points) to 8.9 min (36 atoms, 180 k-points) on 16 vCPUs, summing to 2.7 h.", "phonopy, phonon spectrum and thermal properties from given force constants (18 atoms): 2 s on 4 vCPUs (AMD EPYC).", "phonopy, phonon density of states from given force constants (18 atoms): 2 s on 4 vCPUs (AMD EPYC).", "phonopy, phonon dispersion from given force constants (18 atoms): 1 s on 4 vCPUs (AMD EPYC).", "Together these used 43 vCPU-hours."]}}